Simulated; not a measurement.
{"series": "W(CO)2* → W(CO)* + CO*, on the clean faces of conductors", "what_changes": "the face", "about": "These values are gathered from the members' own records, and the series may have further members that aren't given here. A pair of members is compared in the methods that have both. The methods disagree on it if two put it in opposite orders, each by more than any stated margin, and it's otherwise too close to tell if one is within that margin. Signs are counted likewise. A percentage is null where the mean size is within the margin. Agreement between methods doesn't show that they're right.", "quantities": [{"quantity": "the reaction's energy, in eV", "methods_and_checks": ["Plane-wave PAW DFT. rev-vdW-DF2 made the structures and vibrations, from starts that learned potentials proposed, and r²SCAN+rVV10, optB88-vdW and RPBE are single points on those structures. optB88-vdW is close kin to rev-vdW-DF2, so their agreement shows little, and RPBE has no dispersion, so it binds large fragments too weakly. A star marks what is adsorbed. Each fragment is alone in its cell on a clean face, where a film that grows is crowded and rough. Energies are electronic, with no zero-point energy unless they say so. Against 9 binding energies of H, O and small molecules on Ru, Rh and Ir, derived from measurements, the mean absolute error was 0.33 eV (29% of the mean size) in rev-vdW-DF2, 0.49 (43%) in r²SCAN+rVV10, 0.33 (29%) in optB88-vdW and 0.29 (25%) in RPBE. In rev-vdW-DF2, all of them were too strong. RPBE's error is mostly that of NH₃ and two alkanes, which it binds too weakly or not at all. In rev-vdW-DF2, 7 differences between them of over 0.2 eV (0.61 on average) were 25% off, and 100% had the right sign. So rev-vdW-DF2 missed our pass mark (0.2 eV and 25%, with differences under 50% off and 85% right in sign). Trends between faces are barely tested. No measured case had a halogen, a precursor or a large ligand, or was on Mo or a compound. In all 26 whole reactions that were checked against tabulated enthalpies (of metal halides, carbonyls and RuO₄), all four methods put the way from the gaseous precursor to the film too far uphill, by a mean 1.6 to 1.9 eV a molecule (47% to 57% of the mean size). Their spread doesn't show this error, and how it's shared among the steps is unknown."], "members": [{"member": "W(110)", "r²SCAN+rVV10": 0.82, "optB88-vdW": 0.79, "RPBE": 0.59}, {"member": "tetragonal WSi₂(112)", "rev-vdW-DF2": 1.36, "r²SCAN+rVV10": 1.5, "optB88-vdW": 1.35, "RPBE": 1.43}]}, {"quantity": "the barrier, as the rise from the reactants to the highest of them, the top and the products, in eV", "methods_and_checks": ["Plane-wave PAW DFT. rev-vdW-DF2 made the structures and vibrations, from starts that learned potentials proposed, and r²SCAN+rVV10, optB88-vdW and RPBE are single points on those structures. optB88-vdW is close kin to rev-vdW-DF2, so their agreement shows little, and RPBE has no dispersion, so it binds large fragments too weakly. A star marks what is adsorbed. Each fragment is alone in its cell on a clean face, where a film that grows is crowded and rough. Energies are electronic, with no zero-point energy unless they say so. Against 15 barriers of small molecules on Ru, Rh, Ir and NiAl, derived from measurements (three are those of functionals that match molecular beams, one of them RPBE), the mean absolute error was 0.41 eV (46% of the mean size) in rev-vdW-DF2, 0.50 (55%) in r²SCAN+rVV10, 0.35 (39%) in optB88-vdW and 0.16 (18%) in RPBE. On average rev-vdW-DF2 put the 7 from the gas 0.56 eV (77%) too low, the 5 splittings on the surface 0.29 eV (31%) too low and the 3 recombinations 0.28 eV (22%) too high. In rev-vdW-DF2, 29 differences between them of over 0.2 eV (0.87 on average) were 58% off, and 86% had the right sign. So rev-vdW-DF2 missed our pass mark (0.2 eV and 25%, with differences under 50% off and 85% right in sign). RPBE met it. Trends between faces are barely tested. No measured case had a halogen, a precursor or a large ligand, or was on Mo or a silicide. In all 26 whole reactions that were checked against tabulated enthalpies (of metal halides, carbonyls and RuO₄), all four methods put the way from the gaseous precursor to the film too far uphill, by a mean 1.6 to 1.9 eV a molecule (47% to 57% of the mean size). Their spread doesn't show this error, and how it's shared among the steps is unknown."], "members": [{"member": "W(110)", "rev-vdW-DF2": 1.13, "r²SCAN+rVV10": 1.29, "optB88-vdW": 1.05, "RPBE": 0.9}, {"member": "tetragonal WSi₂(112)", "rev-vdW-DF2": 1.37, "r²SCAN+rVV10": 1.5, "optB88-vdW": 1.39, "RPBE": 1.55}], "agreement": {"margin": 0.05, "all methods but RPBE": {"on_each_member's_sign": {"agree": 2, "disagree": 0}, "on_each_pair's_order": {"agree": 1, "disagree": 0}}, "all methods": {"on_each_member's_sign": {"agree": 2, "disagree": 0}, "on_each_pair's_order": {"agree": 1, "disagree": 0}}, "r²SCAN+rVV10 against rev-vdW-DF2": {"on_each_member's_sign": {"agree": 2, "disagree": 0}, "on_each_pair's_order": {"agree": 1, "disagree": 0}, "mean_difference": 0.145, "mean_absolute_difference_as_percent_of_the_mean_size": 11.6, "mean_absolute_difference_in_changes_between_members_as_percent_of_their_mean_size": 12.5}, "optB88-vdW against rev-vdW-DF2": {"on_each_member's_sign": {"agree": 2, "disagree": 0}, "on_each_pair's_order": {"agree": 1, "disagree": 0}, "mean_difference": -0.03, "mean_absolute_difference_as_percent_of_the_mean_size": 4.0, "mean_absolute_difference_in_changes_between_members_as_percent_of_their_mean_size": 41.7}, "RPBE against rev-vdW-DF2": {"on_each_member's_sign": {"agree": 2, "disagree": 0}, "on_each_pair's_order": {"agree": 1, "disagree": 0}, "mean_difference": -0.025, "mean_absolute_difference_as_percent_of_the_mean_size": 16.4, "mean_absolute_difference_in_changes_between_members_as_percent_of_their_mean_size": 170.8}}}]}